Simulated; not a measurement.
{"formula": "Ce4CO3", "space_group": "R-3m", "property": "Bader charges", "method": {"name": "r²SCAN, with Bader's analysis of the density", "program": "our DFT code", "known_error": "In our tests on over 100 crystals, our DFT code's and VASP's mean charges of an element differed by 0.01 e in the median, and by about 0.3 e at most, in perchlorates, where our DFT code's match a calculation with all the electrons."}, "notes": ["A Bader charge is not an oxidation state: in a salt it's usually smaller, and in an alloy it also counts how the atoms share the space.", "Our own script averages the atoms' charges, and gives any maximum of the density on a bond between two like atoms of a non-metal or metalloid to those atoms.", "Electrons between the atoms, as in an electride, count as an atom's unless the density has a maximum there.", "The remaining notes are on the crystal's structure and ground state.", "r²SCAN leaves the 4f electron of trivalent Ce at the Fermi level, which can make an insulator a metal. A partly filled 4f shell has several states in r²SCAN, and a calculation can end in one that is up to 0.1 eV per atom above the lowest.", "Without a U, r²SCAN can turn an insulating oxide or halide with moments into a metal.", "r²SCAN can give a metal moments that are too large, or that the real one lacks, and can choose the wrong order."], "structure": {"cell": {"a": 3.602, "c": 34.914}, "sites": [["Ce", "6c", 0, 0, 0.1255], ["Ce", "6c", 0, 0, 0.375], ["C", "3a", 0, 0, 0], ["O", "3b", 0, 0, 0.5], ["O", "6c", 0, 0, 0.2467]], "relaxed_in": "r²SCAN", "starting_structure": "a calculated one from the Alexandria database"}, "values": {"mean_charges_e": {"Ce": 1.57, "C": -1.92, "O": -1.45}, "mean_basin_volumes_Å3": {"Ce": 19.3, "C": 16.0, "O": 12.5}}, "ground_state": {"method": "r²SCAN", "program": "our DFT code", "energy_above_hull_meV_per_atom": 37, "magnetic_order": "antiferromagnetic"}, "run_times": {"this_property": ["Our DFT code, r²SCAN single point with Bader charges (16 atoms, 392 k-points, spin-polarised): 2.3 min on 16 vCPUs (AMD EPYC)."]}}